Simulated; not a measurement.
{"formula": "SrY2Se3", "space_group": "Immm", "property": "relaxed structure and formation energy", "method": {"name": "r²SCAN+rVV10", "program": "dft"}, "notes": ["A learned potential took the relaxation's first steps, and DFT finished it. No distortion of lower symmetry was looked for, except any that an order of spins or orbitals brings, so the crystal may be unstable against one.", "The hull is built from a list of measured and predicted phases of these elements, in the same method. Most of those were relaxed by a learned potential and then loosely by DFT, which in a few left the potential's cell as it was.", "In our tests the cohesive energies of 22 transition metals missed by 0.4 eV per atom on average, and a compound carries its elements' errors in proportion.", "The states at the Fermi level are averaged over about 0.1 eV.", "A label such as Se1 counts that element's sites, in the structure's order.", "The formation energy is relative to fcc Sr (ferromagnetic in r²SCAN+rVV10, unlike the real metal; the moments lower that metal by about 8 meV per Sr atom), hcp Y (ferromagnetic in r²SCAN+rVV10, unlike the real metal; the moments lower that metal by about 40 meV per Y atom) and trigonal Se."], "structure": {"cell": {"a": 4.141, "b": 5.897, "c": 12.478}, "sites": [["Sr", "2a", 0, 0, 0], ["Y", "4i", 0, 0, 0.3386], ["Se", "2d", 0.5, 0, 0.5], ["Se", "4j", 0.5, 0, 0.1768]], "relaxed_in": "r²SCAN+rVV10", "before_relaxation": {"source": "a calculated one from the Alexandria database", "space_group": "Immm", "cell": {"a": 4.167, "b": 5.928, "c": 12.61}, "sites": [["Sr", "2a", 0, 0, 0], ["Y", "4i", 0, 0, 0.338], ["Se", "2d", 0.5, 0, 0.5], ["Se", "4j", 0.5, 0, 0.1762]]}}, "values": {"formation_energy_eV_per_atom": -2.115, "energy_above_hull_meV_per_atom": 42, "cohesive_energy_eV_per_atom": 5.24, "band_gap_eV": 0.0, "states_at_fermi_level_per_eV_per_atom": 0.38, "unenhanced_sommerfeld_coefficient_mJ_per_K2_per_mol_of_atoms": 0.89, "density_g_per_cm3": 5.48, "volume_Å3_per_atom": 25.39, "magnetic_order": "none", "dimensions_of_bonding": 3, "is_polar": false, "nearest_neighbours_Å": {"Y–Se": 2.89, "Sr–Se": 2.95}, "neighbours": {"Sr": "6 Se (2 at 2.95 and 4 at 3.03 Å) [SrSe₆ octahedron, angles 86 to 94°]", "Y": "6 Se (4 at 2.89 and 2 at 2.95 Å) [YSe₆ octahedron]", "Se1": "4 Y at 2.89 Å and 2 Sr at 2.95 Å", "Se2": "4 Y (2 at 2.89 and 2 at 2.95 Å) and 2 Sr at 3.03 Å"}, "lowest_mixture_of_other_formulas": [{"formula": "YSe", "space_group": "Fm-3m", "share_of_atoms": 0.667, "formation_energy_eV_per_atom": -2.041, "structure_is_from": "the Materials Project"}, {"formula": "SrSe", "space_group": "Fm-3m", "share_of_atoms": 0.333, "formation_energy_eV_per_atom": -2.388, "structure_is_from": "the Materials Project"}], "energy_above_that_mixture_meV_per_atom": 42}, "notes_on_the_results": {"notes": ["Through its 6 Se, Sr shares edges with 2 Sr and 10 Y, and corners with 2 Sr (Sr–Se–Sr 180°) and 4 Y. Through its 6 Se, Y shares edges with 5 Sr and 7 Y, and corners with 2 Sr and 4 Y (Y–Se–Y 173 to 180°).", "Another structure of this formula, one from OQMD in space group P-3m1, lies 34 meV per atom below the crystal. That structure has a formation energy of −2.149 eV per atom and 25.5 Å³ per atom, and is listed with 6 atoms in its primitive cell. On its own mesh of k-points, that structure's gap is zero in r²SCAN+rVV10.", "No lower state came from starting with parallel or opposed spins."], "on_the_method": {"known_error": "On compounds with a large volume per atom in our tests, it missed measured formation enthalpies by 0.06 eV per atom and volumes by 1.7% on average. Its competing phases and elements may have used any of our builds. Put on one zero, their energies agreed within 0.13 meV per atom in nine of ten, but about one magnetic run in fifty ended in another state."}}, "run_times": {"relaxation_and_ground_state": ["The learned potential PET-MAD, first guess at the structure, which DFT may not use (6 atoms): 16 s on 4 vCPUs (AMD EPYC).", "r²SCAN+rVV10 single point, 7 runs (6 atoms): from 10 s (192 k-points, light settings) to 25 s (192 k-points, spin-polarised, light settings) on 4 vCPUs (Intel Xeon), summing to 2.0 min.", "r²SCAN+rVV10 single point, 4 runs (12 atoms, 96 k-points, spin-polarised, light settings): 7 to 8 s each on 16 vCPUs (AMD EPYC), summing to 30 s.", "r²SCAN+rVV10 relaxation (6 atoms, 243 k-points, 5 steps): 6 s on 16 vCPUs (AMD EPYC).", "r²SCAN+rVV10 single point with band energies (6 atoms, 320 k-points, bands at 249 k-points): 6 s on 16 vCPUs (AMD EPYC).", "Together these used 20 vCPU-minutes."]}}